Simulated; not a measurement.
{"formula": "CoRuSe2", "space_group": "P-4m2", "property": "electric field gradients and quadrupole couplings", "method": {"name": "r²SCAN+rVV10", "program": "dft", "known_error": "In our tests on 74 crystals, 83 quadrupole couplings of various elements lay typically 10% from the measured ones, and within 25% four times in five, though small ones can be far off."}, "notes": ["The gradients are for atoms at rest. Vzz is the tensor's principal value of largest size. A coupling is the size of eQVzz/h, for the isotope's tabulated quadrupole moment Q (Stone, IAEA, INDC(NDS)-0833, 2021).", "The remaining notes are on the crystal's structure and ground state.", "r²SCAN puts the magnetic metals Cr, Fe and Co too low in energy beside many of their compounds, so this crystal's energy above the hull may be too high."], "caution": "Some of these results are doubtful; see the notes after them.", "structure": {"cell": {"a": 3.769, "c": 5.356}, "sites": [["Co", "1a", 0, 0, 0], ["Ru", "1b", 0.5, 0.5, 0], ["Se", "2g", 0, 0.5, 0.2638]], "relaxed_in": "r²SCAN+rVV10", "starting_structure": "a calculated one from the Alexandria database"}, "values": {"sites": {"Co": {"Vzz_1e21_V_per_m2": 1.2, "asymmetry": 0.0, "Vzz_axis": "along c", "isotope": "59Co", "quadrupole_coupling_size_MHz": 12.2, "highest_NQR_line_MHz": 2.61}, "Ru": {"Vzz_1e21_V_per_m2": 0.77, "asymmetry": 0.0, "isotope": "101Ru", "quadrupole_coupling_size_MHz": 8.55, "highest_NQR_line_MHz": 2.56}, "Se": {"Vzz_1e21_V_per_m2": -7.55, "asymmetry": 0.12}}}, "ground_state": {"method": "r²SCAN+rVV10", "program": "dft", "energy_above_hull_meV_per_atom": 218, "magnetic_order": "none"}, "notes_on_the_results": {"notes": ["By Löwdin's projections, Co's d orbitals hold 8.00 electrons, and dxy + dx²−y² − (dxz + dyz)/2 − dz² is −0.11, with z along the axis of Vzz. These counts move charge from anions to cations, so they compare only between sites with like neighbours, and to about 0.03 electron. A positive imbalance makes Vzz more positive, but uneven p orbitals, which aren't counted, often outweigh it.", "At Ru and Se, a coarser mesh of k-points may change the gradient by up to a quarter, or by 0.04 × 10²¹ V/m² where it is small."]}, "run_times": {"this_property": ["r²SCAN+rVV10 single point with electric field gradients, 2 runs (4 atoms): 13 s (5,120 k-points) and 25 s (13,230 k-points) on 16 vCPUs (AMD EPYC).", "r²SCAN+rVV10 single point (4 atoms, 2,704 k-points): 40 s on 4 vCPUs (Intel Xeon).", "Together these used 13 vCPU-minutes."]}}